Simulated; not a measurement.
{"formula": "Zn4SeS3", "space_group": "P-43m", "property": "point defect", "of": {"defect": "interstitial H"}, "method": {"name": "DD-RSH-CAM supercell at one k-point, with the atoms relaxed from where r²SCAN left them after a search in PBEsol, and corrected for its size, with r²SCAN's changes of energy in a larger supercell of 96 atoms", "program": "VASP 6.6.1, with our DFT code for the band gap and the permittivities, and pydefect 0.10.1 for the correction", "known_error": "Hydrogen's levels were 0.13 eV from measured ones on average in eight semiconductors, though in wide gaps it came out deep where a shallow state is also seen; those tests had no larger supercell and no relaxation in the hybrid."}, "notes": ["Only its likeliest places were calculated, so a lower one may have been missed. Only the nearest neighbours are listed, so longer bonds may be left out.", "The remaining notes are on the crystal's structure and ground state.", "The gap in r²SCAN is typically 20 to 30% too narrow, by our tests."], "values": {"host_band_gap_eV": 3.74, "stable_charges": [1, -1], "transition_levels": [{"charges": "+1/-1", "above_valence_band_eV": 2.35, "below_conduction_band_eV": 1.39}]}, "structure": {"cell": {"a": 5.459}, "sites": [["Zn", "4e", 0.2563, 0.2563, 0.2563], ["Se", "1a", 0, 0, 0], ["S", "3c", 0, 0.5, 0.5]], "relaxed_in": "r²SCAN", "starting_structure": "an ordered model of a disordered alloy, made by putting other elements into a structure from the Materials Project or the Crystallography Open Database and relaxing it with the learned potential PET-OMat"}, "ground_state": {"method": "r²SCAN", "program": "our DFT code", "energy_above_hull_meV_per_atom": 8, "magnetic_order": "none"}, "notes_on_the_results": {"notes": ["Charges from +1 to −1 were calculated, in a supercell of 48 atoms whose images lie 9.5 Å apart. There, at one mean-value k-point, away from Γ, VASP relaxed 16 defect structures with PBEsol, and then, with r²SCAN, the best at each charge that the defect held. A relaxation stops, often at its first step in the second functional, once it is predicted to gain under 4 meV more in the first or 8 meV in the second, and that gain is counted. One that runs out of steps may have up to 50 meV left. The size correction (after Kumagai and Oba) uses a static permittivity of 8.8.", "VASP then relaxed the perfect cell and four of the defect's structures in DD-RSH-CAM, on the same lattice. The perfect cell's atoms moved by up to 0.03 Å, which gained 0.01 eV, and the defect's structures were given the same moves beforehand. The valence-band top is the perfect cell's highest level, moved by r²SCAN's step from its k-point to the true top. The gap of 3.74 eV is DD-RSH-CAM's by our DFT code on r²SCAN's structure, plus the 0.05 eV by which relaxing widened it at the cell's k-point. DD-RSH-CAM's share of exact exchange falls from 100% at short range to 18% at long range, which is the inverse of the crystal's electronic permittivity, and is half way between at 0.4 Å.", "With r²SCAN, VASP also relaxed the states that are stable or nearly so in a larger supercell, of 96 atoms whose images lie 13.4 Å apart, and corrected them likewise. That changed their energies by −0.02 eV at +1, −0.02 eV at 0 and −0.03 eV at −1. DD-RSH-CAM wasn't run in that cell, and its energies at those charges are given the same changes.", "As the Fermi level rises through the gap, the defect's charge goes from +1 to −1. (+1/−1) lies 2.35 eV above the valence-band top and 1.39 eV below the conduction-band bottom. It takes more than one electron at once (negative U), and there the charge 0 lies 0.69 eV higher.", "Counting from the valence-band top, the study from r²SCAN's energies, in HSE06's gap of 3.0 eV, has (+1/−1) at 1.89 eV. That puts (+1/−1) 1.14 eV below HSE06's conduction-band bottom.", "At a charge of +1, it has 1 S at 1.32 Å, and one Zn atom has moved 0.8 Å away from it. At a charge of −1, it has 3 Zn at 1.88 to 1.96 Å.", "The defect's own relaxation in DD-RSH-CAM gained 0.03 eV at +1, 0.02 eV at 0 and 0.02 eV at −1.", "From H₂ gas at 1000 K and 1 bar, whatever else that would form, H⁺ costs 0.02 eV with the Fermi level at the valence-band top."]}, "run_times": {"this_property": ["Our DFT code, r²SCAN DFPT permittivity and Born charges with their ground state (8 atoms, 5×5×5 k-mesh, 5×5×5 k-mesh for the density and further k-points of its own for the field's response): 14 s on 4 vCPUs (AMD EPYC).", "Our DFT code, RPA@r²SCAN dielectric matrix at one q-point with its ground state (8 atoms, 4 k-points, 679 empty bands, 150 eV screening cutoff): 8 s on 16 vCPUs (AMD EPYC).", "Our DFT code, DD-RSH-CAM single point (8 atoms, 54 k-points): 15 s on 16 vCPUs (AMD EPYC).", "Our DFT code, DD-RSH-CAM's screened stand-in single point with band energies (8 atoms, 54 k-points, bands at 1 k-point): 21 s on 16 vCPUs (AMD EPYC).", "Our DFT code, r²SCAN single point (8 atoms, 54 k-points): 4 s on 4 vCPUs (AMD EPYC).", "Our DFT code, HSE06 single point with band energies (8 atoms, 54 k-points, bands at 1 k-point): 17 s on 16 vCPUs (AMD EPYC).", "Our DFT code, r²SCAN single point with band energies (8 atoms, 108 k-points, bands at 4 k-points): 7 s on 4 vCPUs (AMD EPYC).", "Our DFT code, r²SCAN DFPT Γ-point phonons, permittivity and Born charges with their ground state (8 atoms, 5×5×5 k-mesh, 5×5×5 k-mesh for the density and further k-points of its own for the field's response): 19 s on 16 vCPUs (AMD EPYC).", "pydefect, finite-size charge corrections, 24 runs: 1 to 3 s each on 4 vCPUs, summing to 52 s.", "Its runs, timed or not, include those on the perfect crystal, and the semilocal search for the defect's structures."]}}